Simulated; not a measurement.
{"formula": "Hf7ZrO16", "space_group": "P-1", "property": "point defect", "of": {"defect": "Zr vacancy"}, "method": {"name": "HSE06 supercell at one k-point, with the atoms held where r²SCAN left them after a search in PBEsol, and corrected for its size", "program": "VASP 6.6.1, with our DFT code for the band gap and the permittivities, and pydefect 0.10.1 for the correction", "known_error": "This sort of defect wasn't checked systematically, but donors' levels deeper than 0.1 eV were 0.3 eV from measured ones on average, and anion vacancies' 0.5 eV; it binds localised holes less deeply than our study in r²SCAN, by up to 2 eV in the widest gaps."}, "notes": ["Charges from +2 to −4 were calculated, in a supercell of 96 atoms whose images lie 10.2 Å apart. There, at one mean-value k-point, away from Γ, VASP relaxed 75 defect structures with PBEsol, and then, with r²SCAN, the best at each charge that the defect held. A relaxation stops, often at its first step in the second functional, once it is predicted to gain under 4 meV more in the first or 8 meV in the second, and that gain is counted. One that runs out of steps may have up to 50 meV left. The size correction (after Kumagai and Oba) uses a static permittivity of 15 to 20 by axis.", "VASP then ran HSE06 on seven of the defect's structures and on the perfect cell, with the atoms held. Those are the states that were stable in r²SCAN or might become so, and the hybrid hasn't tested any other charge. The valence-band top is the perfect cell's highest level, moved by r²SCAN's step from its k-point to the true top, and the gap of 5.6 eV is HSE06's by our DFT code. These values leave out spin–orbit coupling, which hardly changes the ground state's gap.", "Only the nearest neighbours are listed, so longer bonds may be left out.", "The remaining notes are on the crystal's structure and ground state.", "The gap in r²SCAN is typically 20 to 30% too narrow, by our tests."], "caution": "Some of these results are doubtful; see the notes after them.", "values": {"host_band_gap_eV": 5.58, "stable_charges": [1, 0, -4], "further_charges_may_be_stable": true, "transition_levels": [{"charges": "+1/0", "above_valence_band_eV": 0.63, "below_conduction_band_eV": 4.96}, {"charges": "0/-4", "above_valence_band_eV": 1.95, "below_conduction_band_eV": 3.63}]}, "structure": {"cell": {"a": 8.501, "b": 8.502, "c": 9.49, "alpha": 110.88, "beta": 108.04, "gamma": 104.81}, "sites": [["Hf", "2i", 0.1248, 0.1172, 0.284], ["Hf", "2i", 0.1249, 0.6171, 0.784], ["Hf", "2i", 0.1667, 0.4087, 0.0337], ["Hf", "2i", 0.166, 0.9085, 0.5341], ["Hf", "2i", 0.3331, 0.091, 0.9659], ["Hf", "2i", 0.3327, 0.59, 0.4655], ["Hf", "2i", 0.375, 0.3833, 0.7161], ["Zr", "2i", 0.3758, 0.8832, 0.2169], ["O", "2i", 0.0886, 0.1317, 0.887], ["O", "2i", 0.0887, 0.6315, 0.387], ["O", "2i", 0.1094, 0.6458, 0.0139], ["O", "2i", 0.1103, 0.1475, 0.5154], ["O", "2i", 0.1317, 0.345, 0.2349], ["O", "2i", 0.1318, 0.8452, 0.7348], ["O", "2i", 0.2442, 0.9525, 0.3635], ["O", "2i", 0.2447, 0.4518, 0.8629], ["O", "2i", 0.2551, 0.0494, 0.1371], ["O", "2i", 0.2552, 0.5479, 0.637], ["O", "2i", 0.3667, 0.1546, 0.7648], ["O", "2i", 0.3678, 0.6529, 0.2649], ["O", "2i", 0.3896, 0.3528, 0.4847], ["O", "2i", 0.3895, 0.8528, 0.9837], ["O", "2i", 0.4098, 0.8668, 0.612], ["O", "2i", 0.4113, 0.368, 0.1122]], "relaxed_in": "r²SCAN", "starting_structure": "an ordered model of a disordered alloy, made by putting other elements into a structure from the Materials Project or the Crystallography Open Database and relaxing it with the learned potential PET-OMat"}, "ground_state": {"method": "r²SCAN", "program": "our DFT code", "energy_above_hull_meV_per_atom": 0, "magnetic_order": "none"}, "notes_on_the_results": {"notes": ["As the Fermi level rises through the gap, the defect's charge goes from +1 to 0, then −4. (+1/0) lies 0.63 eV above the valence-band top and 4.96 eV below the conduction-band bottom. (0/−4) lies 1.95 eV above the valence-band top and 3.63 eV below the conduction-band bottom. It takes more than one electron at once (negative U), and there the charge −1 lies 0.01 eV higher, −2 lies 0.18 eV higher and −3 lies 0.15 eV higher.", "Counting from the valence-band top, the study from r²SCAN's energies, in the same gap, has (+1/0) at 0.63 eV; (0/−3) at 1.76 eV; (−3/−4) at 2.00 eV. That study's energy at a charge of −3 isn't plain r²SCAN's, whose self-interaction tends to spread a carrier. The trapped hole's energy is taken from its orbital, as calculated in the same structure without that carrier.", "At a charge of −4, its 7 nearest O (at first 2.05 to 2.26 Å away) move about 0.2 Å outwards. At a charge of 0, one O atom nearby moves 1.7 Å towards the site, and then has 2 O at 1.45 to 1.49 Å. At a charge of +1, with one unpaired electron and 75% of the atoms' spin on two O, one O atom nearby moves 2.0 Å, into the empty site, and then has 2 O at 1.35 to 1.41 Å.", "At a charge of +1, HSE06 leaves a force of 1.9 eV/Å, net of any in the perfect cell, on an atom, so that state might gain up to some tenths of an eV by relaxing. With self-interaction taken out, the study in r²SCAN traps a hole 2.00 eV from the valence-band top, at a charge of −3. Methods can differ by half an eV or more on such a carrier, even on one structure.", "At a charge of +2 at least one starting structure didn't settle, or rearranged the whole cell, and is left out. At a charge of −2 or above, the vacancy's holes can bond the anions around it in many ways. So further starting structures brought those anions together, or moved one towards the empty site. The most promising new structures, if any, were also relaxed in r²SCAN, and count where it finds them clearly lower. A still lower one isn't ruled out.", "The study in r²SCAN has these doubts, which the hybrid hasn't tested. With the Fermi level at the valence-band top, Hf on Zr's site and a distant vacancy of Hf together cost 1.2 eV less, so there this vacancy may turn into such a pair.", "HSE06 often makes so wide a gap too narrow, by a few tenths of an eV or, in the widest, by over 2 eV, so levels may lie further from one edge or both than is given, and one just inside the true gap may be missed."]}, "run_times": {"this_property": ["Our DFT code, r²SCAN single point (48 atoms, 3×3×3 k-mesh): 46 s on 4 vCPUs (Intel Xeon 6975P-C).", "Our DFT code, HSE06 single point with band energies (48 atoms, 12 k-points, bands at 3 k-points): 4.9 min on 32 vCPUs (AMD EPYC).", "Our DFT code, r²SCAN single point with band energies (48 atoms, 36 k-points, bands at 4 k-points): 65 s on 4 vCPUs (Intel Xeon 6975P-C).", "Our DFT code, r²SCAN DFPT Γ-point phonons, permittivity and Born charges with their ground state (48 atoms, 3×3×3 k-mesh, further k-points of its own for the field's response): 13 s on one H100 GPU.", "pydefect, finite-size charge corrections, 75 runs: 2 to 7 s each on 4 vCPUs, summing to 3.1 min.", "Its runs, timed or not, include those on the perfect crystal, and the semilocal search for the defect's structures."]}}